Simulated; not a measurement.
{"series": "Binding of NH₂OH, to give In(III) with n × hydroxylamine, at a net charge of +3", "what_changes": "the number of ligands, n", "about": "These values are gathered from the members' own records, and the series may have further members that aren't given here. A pair of members is compared in the methods that have both. The methods disagree on it if two put it in opposite orders, each by more than any stated margin, and it's otherwise too close to tell if one is within that margin. Signs are counted likewise. A percentage is null where the mean size is within the margin. Agreement between methods doesn't show that they're right.", "quantities": [{"quantity": "log₁₀ K of binding, with 12 outer waters", "methods_and_checks": ["Single points in def2-TZVPD and SMD water, with any CCSD(T) in a local approximation (DLPNO) and near its basis limit, on B3LYP-D4's structures and vibrations of the lowest forms that a learned potential proposed, at 25 °C. Any CCSD(T) has ωB97M-V's outer waters. All methods share their arrangements, which scatter by about 6 kJ/mol a solute, so small differences between members may be chance. Against 553 binding constants that were measured, or follow from measured constants, ωB97M-V's values with 12 outer waters were 2.5 powers of ten off on average (50% of their mean size), with a mean error of +1.8. The other methods' average misses were: PBE0-D3(BJ) 3.3, r²SCAN-D4 2.9, CCSD(T) 2.5 (on 131). Between like-charged cases that differ only in the ion or the ligand, the 2741 changes were off by 67% of their measured mean size, and 92% of the 1754 of a power of ten or more had the right sign. Within one oxidation state, the 2708 changes were off by 67% of their measured mean size, and 92% of the 1736 of a power of ten or more had the right sign. The check of ωB97M-V, whose marks were 2 powers of ten, 50% and 85%, was missed."], "members": [{"member": "n = 1", "note": "[In(H₂O)₆]³⁺ + NH₂OH ⇌ [In(NH₂OH)(H₂O)₅]³⁺ + H₂O.", "ωB97M-V": 3.7, "PBE0-D3(BJ)": 4.0, "r²SCAN-D4": 3.9, "CCSD(T)": 4.0}, {"member": "n = 2", "note": "[In(NH₂OH)(H₂O)₅]³⁺ + NH₂OH ⇌ [In(NH₂OH)₂(H₂O)₄]³⁺ + H₂O.", "ωB97M-V": 1.1, "PBE0-D3(BJ)": 1.9, "r²SCAN-D4": 1.2, "CCSD(T)": 1.3}, {"member": "n = 3", "note": "[In(NH₂OH)₂(H₂O)₄]³⁺ + NH₂OH ⇌ [In(NH₂OH)₃(H₂O)₃]³⁺ + H₂O.", "ωB97M-V": 1.1, "PBE0-D3(BJ)": 1.6, "r²SCAN-D4": 2.2, "CCSD(T)": 1.3}], "agreement": {"margin": 0.5, "all methods": {"on_each_member's_sign": {"agree": 3, "disagree": 0}, "on_each_pair's_order": {"agree": 2, "disagree": 0, "too_close_to_tell": 1}}, "PBE0-D3(BJ) against ωB97M-V": {"on_each_member's_sign": {"agree": 3, "disagree": 0}, "on_each_pair's_order": {"agree": 2, "disagree": 0, "too_close_to_tell": 1}, "mean_difference": 0.533, "mean_absolute_difference_as_percent_of_the_mean_size": 27.1, "mean_absolute_difference_in_changes_between_members_as_percent_of_their_mean_size": 19.2}, "r²SCAN-D4 against ωB97M-V": {"on_each_member's_sign": {"agree": 3, "disagree": 0}, "on_each_pair's_order": {"agree": 2, "disagree": 0, "too_close_to_tell": 1}, "mean_difference": 0.467, "mean_absolute_difference_as_percent_of_the_mean_size": 23.7, "mean_absolute_difference_in_changes_between_members_as_percent_of_their_mean_size": 38.5}, "CCSD(T) against ωB97M-V": {"on_each_member's_sign": {"agree": 3, "disagree": 0}, "on_each_pair's_order": {"agree": 2, "disagree": 0, "too_close_to_tell": 1}, "mean_difference": 0.233, "mean_absolute_difference_as_percent_of_the_mean_size": 11.9, "mean_absolute_difference_in_changes_between_members_as_percent_of_their_mean_size": 3.8}}}, {"quantity": "log₁₀ K of binding, with no outer waters", "methods_and_checks": ["Single points in def2-TZVPD and SMD water, with any CCSD(T) in a local approximation (DLPNO) and near its basis limit, on B3LYP-D4's structures and vibrations of the lowest forms that a learned potential proposed, at 25 °C. Each species' form was chosen by ωB97M-V, allowing for outer waters, and so needn't be its lowest without them, or in another method. Against 553 binding constants that were measured, or follow from measured constants, ωB97M-V's values with no outer waters were 9.3 powers of ten off on average (185% of their mean size), with a mean error of +9.3. The other methods' average misses were: PBE0-D3(BJ) 10.0, r²SCAN-D4 10.1, LC-ωPBE-D3(BJ) 10.4, CCSD(T) 9.1 (on 188). Between like-charged cases that differ only in the ion or the ligand, the 2741 changes were off by 121% of their measured mean size, and 93% of the 1754 of a power of ten or more had the right sign. Within one oxidation state, the 2708 changes were off by 120% of their measured mean size, and 93% of the 1736 of a power of ten or more had the right sign. The check of ωB97M-V, whose marks were 2 powers of ten, 50% and 85%, was missed."], "members": [{"member": "n = 1", "note": "[In(H₂O)₆]³⁺ + NH₂OH ⇌ [In(NH₂OH)(H₂O)₅]³⁺ + H₂O.", "ωB97M-V": 3.3, "PBE0-D3(BJ)": 4.3, "r²SCAN-D4": 4.3, "LC-ωPBE-D3(BJ)": 4.1, "CCSD(T)": 3.7}, {"member": "n = 2", "note": "[In(NH₂OH)(H₂O)₅]³⁺ + NH₂OH ⇌ [In(NH₂OH)₂(H₂O)₄]³⁺ + H₂O.", "ωB97M-V": 3.8, "PBE0-D3(BJ)": 4.7, "r²SCAN-D4": 4.9, "LC-ωPBE-D3(BJ)": 4.6, "CCSD(T)": 4.1}, {"member": "n = 3", "note": "[In(NH₂OH)₂(H₂O)₄]³⁺ + NH₂OH ⇌ [In(NH₂OH)₃(H₂O)₃]³⁺ + H₂O.", "ωB97M-V": 2.8, "PBE0-D3(BJ)": 3.8, "r²SCAN-D4": 4.0, "LC-ωPBE-D3(BJ)": 3.6, "CCSD(T)": 3.0}], "agreement": {"margin": 0.5, "all methods": {"on_each_member's_sign": {"agree": 3, "disagree": 0}, "on_each_pair's_order": {"agree": 1, "disagree": 0, "too_close_to_tell": 2}}, "PBE0-D3(BJ) against ωB97M-V": {"on_each_member's_sign": {"agree": 3, "disagree": 0}, "on_each_pair's_order": {"agree": 1, "disagree": 0, "too_close_to_tell": 2}, "mean_difference": 0.967, "mean_absolute_difference_as_percent_of_the_mean_size": 29.3, "mean_absolute_difference_in_changes_between_members_as_percent_of_their_mean_size": 10.0}, "r²SCAN-D4 against ωB97M-V": {"on_each_member's_sign": {"agree": 3, "disagree": 0}, "on_each_pair's_order": {"agree": 1, "disagree": 0, "too_close_to_tell": 2}, "mean_difference": 1.1, "mean_absolute_difference_as_percent_of_the_mean_size": 33.3, "mean_absolute_difference_in_changes_between_members_as_percent_of_their_mean_size": 20.0}, "LC-ωPBE-D3(BJ) against ωB97M-V": {"on_each_member's_sign": {"agree": 3, "disagree": 0}, "on_each_pair's_order": {"agree": 1, "disagree": 0, "too_close_to_tell": 2}, "mean_difference": 0.8, "mean_absolute_difference_as_percent_of_the_mean_size": 24.2, "mean_absolute_difference_in_changes_between_members_as_percent_of_their_mean_size": 0.0}, "CCSD(T) against ωB97M-V": {"on_each_member's_sign": {"agree": 3, "disagree": 0}, "on_each_pair's_order": {"agree": 1, "disagree": 0, "too_close_to_tell": 2}, "mean_difference": 0.3, "mean_absolute_difference_as_percent_of_the_mean_size": 9.1, "mean_absolute_difference_in_changes_between_members_as_percent_of_their_mean_size": 20.0}}}, {"quantity": "the product's shortest bond from the centre to that ligand, in Å", "methods_and_checks": ["B3LYP-D4 in C-PCM water, with no outer waters. Each species' form was chosen by ωB97M-V, allowing for outer waters, and so needn't be its lowest without them, or in another method."], "members": [{"member": "n = 1", "note": "In [In(NH₂OH)(H₂O)₅]³⁺.", "B3LYP-D4": 2.117}, {"member": "n = 2", "note": "In [In(NH₂OH)₂(H₂O)₄]³⁺.", "B3LYP-D4": 2.132}, {"member": "n = 3", "note": "In [In(NH₂OH)₃(H₂O)₃]³⁺.", "B3LYP-D4": 2.17}]}]}